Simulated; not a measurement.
{"formula": "Ca2VO4Cl", "space_group": "Pbcm", "property": "lattice thermal conductivity", "of": {"temperature_K": 600}, "method": {"name": "the phonons' Boltzmann equation with three-phonon, four-phonon and isotope scattering, and wave-like tunnelling between branches, on forces from r²SCAN", "program": "The DFT code, phono3py 4.13 and FourPhonon 1.3, with our own scripts for the force constants", "known_error": "In our test of r²SCAN near 300 K on 7 crystals with such strongly damped phonons, it was typically a factor of 1.4 from the measured value, and mostly too low."}, "notes": ["The conductivity is a mean over directions, for the perfect lattice as it is at 0 K, whether or not that survives to this temperature.", "The force constants were fitted to the forces in 46 randomly displaced supercells, with Born charges found by perturbation theory with r²SCAN.", "The strongest bonds set the cubic forces' share, which says little of a loosely held atom.", "The carriers' medians are weighted by the heat that each mode carries, and that of the free path needn't be the product of the other two. These medians follow whichever modes still carry the heat, so more scattering can raise them.", "Branches are counted from the lowest at each wavevector.", "The phonons' mesh has 147 wavevectors, and a listed mode's share of the heat is that of all its equivalent wavevectors together. The modes nearest Γ also stand for the longer waves that the mesh misses, so their shares, and those of the lowest frequencies, depend on the mesh. The four-phonon rates are sampled at random, so the lifetime and share of a mode that is scattered mostly that way can be far off.", "Tunnelling between branches is in the conductivity, and is left out of the shares of the heat and of the medians.", "An element's sites are numbered in the order in which the structure lists them.", "Wavevectors q are in the reciprocal axes of the conventional cell.", "The remaining notes are on the crystal's structure and ground state.", "In our tests on thirteen oxides of pentavalent V, the gap in r²SCAN was from 13% narrower than the measured one to 30% wider, and more often wider."], "caution": "Some of these results are doubtful; see the notes after them.", "structure": {"cell": {"a": 6.291, "b": 7.13, "c": 11.036}, "sites": [["Ca", "4c", 0.1207, 0.25, 0], ["Ca", "4d", 0.3603, 0.528, 0.25], ["V", "4c", 0.6258, 0.25, 0], ["O", "8e", 0.2107, 0.5651, 0.0286], ["O", "8e", 0.464, 0.231, 0.624], ["Cl", "4d", 0.0146, 0.808, 0.25]], "relaxed_in": "r²SCAN", "starting_structure": "a measured one from the Crystallography Open Database"}, "values": {"conductivity_W_per_m_K": 1.4, "conductivity_by_axis_W_per_m_K": {"a": 1.1, "b": 1.7, "c": 1.3}, "isotopically_pure_conductivity_W_per_m_K": 1.4, "conductivity_in_100_nm_grains_W_per_m_K": 1.3, "conductivity_by_axis_within_one_100_nm_grain_W_per_m_K": {"a": 1.1, "b": 1.7, "c": 1.2}, "frequency_below_which_heat_is_carried_in_100_nm_grains_cm-1": {"50%": 79, "90%": 423}, "percent_of_heat_by_the_lowest_three_branches_in_100_nm_grains": 47, "lattice_thermal_diffusivity_mm2_per_s": 0.55, "isochoric_heat_capacity_MJ_per_m3_K": 2.48, "heat_carriers": {"median_free_path_nm": 2.6, "median_speed_km_per_s": 2.4, "median_lifetime_ps": 1.1, "percent_of_heat_capacity_that_carries_half_the_heat": 2.1}, "frequency_below_which_heat_is_carried_cm-1": {"50%": 77, "90%": 409}, "percent_of_heat_by_frequency_cm-1": {"0 to 100": 64, "100 to 200": 15, "200 to 300": 7, "300 to 400": 4, "400 to 500": 2, "500 to 600": 0, "600 to 700": 0, "700 to 800": 0, "800 to 900": 6, "over 900": 3}, "percent_of_heat_by_branch": {"1": 20, "2": 18, "3": 12, "4": 4, "5": 3, "6": 3, "7 to 96": 40}, "modes_that_carry_the_most_heat": [{"branch": 3, "at": "q = (0, 1/7, 0)", "equivalent_wavevectors": 2, "frequency_cm-1": 46, "speed_km_per_s": 6.4, "lifetime_ps": 5.2, "percent_of_heat": 4.6}, {"branch": 2, "at": "q = (0, 1/7, 0)", "equivalent_wavevectors": 2, "frequency_cm-1": 23, "speed_km_per_s": 3.4, "lifetime_ps": 8.6, "percent_of_heat": 2.2}, {"branch": 2, "at": "q = (0, 1/7, 1/3)", "equivalent_wavevectors": 4, "frequency_cm-1": 45, "speed_km_per_s": 3.5, "lifetime_ps": 2.7, "percent_of_heat": 1.9}, {"branch": 1, "at": "q = (1/7, 1/7, 1/3)", "equivalent_wavevectors": 8, "frequency_cm-1": 47, "speed_km_per_s": 3.2, "lifetime_ps": 1.9, "percent_of_heat": 1.9}, {"branch": 2, "at": "q = (1/7, 1/7, 1/3)", "equivalent_wavevectors": 8, "frequency_cm-1": 52, "speed_km_per_s": 3.2, "lifetime_ps": 1.9, "percent_of_heat": 1.9}, {"branch": 1, "at": "q = (0, 1/7, 1/3)", "equivalent_wavevectors": 4, "frequency_cm-1": 36, "speed_km_per_s": 3.1, "lifetime_ps": 3.3, "percent_of_heat": 1.8}, {"branch": 2, "at": "q = (1/7, 0, 0)", "equivalent_wavevectors": 2, "frequency_cm-1": 25, "speed_km_per_s": 3.2, "lifetime_ps": 6.4, "percent_of_heat": 1.8}, {"branch": 1, "at": "q = (0, 1/7, 0)", "equivalent_wavevectors": 2, "frequency_cm-1": 23, "speed_km_per_s": 3.4, "lifetime_ps": 7.2, "percent_of_heat": 1.8}], "heat_capacity_weighted_anharmonic_linewidth_percent_of_frequency": 7.2, "cubic_forces_at_classical_thermal_displacements_percent_of_harmonic": 22, "four_phonon_percent_of_heat_carrying_phonons_scattering": 21, "tunnelling_percent_of_conductivity": 47}, "ground_state": {"method": "r²SCAN", "program": "dft", "energy_above_hull_meV_per_atom": 0, "magnetic_order": "none"}, "notes_on_the_results": {"notes": ["The conductivity would be 19% higher without four-phonon scattering, and unchanged in the relaxation-time approximation.", "Our own correction for the longest sound waves, which phono3py's mesh samples poorly, gives 6% of the conductivity.", "The grains' walls are taken to scatter every phonon. The conductivity in grains includes 0.65 W/(m K) of tunnelling, which was calculated again with the walls' scattering added to the modes' widths. The values by axis within one grain include tunnelling.", "Tunnelling isn't calculated again for the mean values without four-phonon scattering and with one isotope of each element, but is held at 0.65 W/(m K).", "By the fitted force constants, the lowest optical mode at Γ is 59 cm⁻¹, with 83% of its kinetic energy on Cl; and the lowest mode of the waves that double the cell, at q = (0, 0, 1/2), is 42 cm⁻¹, moving the atoms mostly along a, with 35% of its kinetic energy on Ca (19% on Ca1 and 17% on Ca2), 28% on O (14% on O1 and 13% on O2), 23% on V and 14% on Cl. A mode can be low because its atoms are heavy, so these shares needn't show which atom is held most loosely.", "At 600 K its phonons are strongly damped. Heat then also shifts their frequencies, which is left out, and can change the value by a third or more.", "A separate calculation of its harmonic spectrum, by frozen waves, found no imaginary mode at its own wavevectors."]}, "run_times": {"this_property": ["Drawing of randomly displaced supercells: 2 s on 4 vCPUs (AMD EPYC).", "r²SCAN single point, 50 runs: from 6 s (96 atoms, 2 k-points) to 59 s (160 atoms, 6 k-points) on 16 vCPUs (AMD EPYC), summing to 17 min.", "r²SCAN DFPT permittivity and Born charges with their ground state (32 atoms, 24 k-points, further k-points of its own for the field's response): 23 s on 16 vCPUs (AMD EPYC).", "phono3py and FourPhonon, phonon Boltzmann transport with three-phonon scattering and randomly sampled four-phonon processes, after a fit of force constants to given forces (32 atoms, 147 three-phonon q-points): 7.0 min on 16 vCPUs (AMD EPYC).", "Together these used 6.4 vCPU-hours."]}}